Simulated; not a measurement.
{"formula": "Rb3TeF8", "space_group": "I-42m", "property": "electric field gradients and quadrupole couplings", "method": {"name": "r²SCAN", "program": "dft", "known_error": "In our tests on 74 crystals, none a known magnet or with a U, 83 quadrupole couplings lay typically 10% from the measured ones, but small ones can be far off, and in four salts with nearly degenerate d orbitals Fe's Mössbauer splittings were mostly 1.6 to 3 times too large."}, "notes": ["The gradients are for atoms at rest. Vzz is the tensor's principal value of largest size. A coupling is the size of eQVzz/h, for the isotope's tabulated quadrupole moment Q (Stone, IAEA, INDC(NDS)-0833, 2021). A site's number counts its element's sites in the structure's order.", "Spin–orbit coupling is left out, which can move the gradients at and beside Te. In our tests it moved some heavy elements' by next to nothing, and Bi's in Bi₂Se₃ by over half.", "The gradients are those of the magnetic state, whose order, uneven filling of the orbitals or slight distortion can give a site a gradient or an asymmetry that the structure's symmetry forbids. Where it makes a site's atoms differ, the largest is given. An NQR line leaves out the hyperfine field of that order, which would split it.", "The remaining notes are on the crystal's structure and ground state.", "r²SCAN can choose the wrong magnetic order, or give one to a crystal that really has none."], "caution": "The crystal's structure or ground state is in some doubt; see the notes after the results.", "structure": {"cell": {"a": 6.798, "c": 9.249}, "sites": [["Rb", "2a", 0, 0, 0], ["Rb", "4d", 0, 0.5, 0.25], ["Te", "2b", 0, 0, 0.5], ["F", "8i", 0.1272, 0.1272, 0.3163], ["F", "8i", 0.2064, 0.2064, 0.5644]], "relaxed_in": "r²SCAN", "starting_structure": "a calculated one from the Alexandria database"}, "values": {"sites": {"Rb1": {"Vzz_1e21_V_per_m2": -0.3, "asymmetry": 0.0, "Vzz_axis": "along c", "isotope": "87Rb", "quadrupole_coupling_size_MHz": 0.984, "highest_NQR_line_MHz": 0.492}, "Rb2": {"Vzz_1e21_V_per_m2": 8.77, "asymmetry": 0.0, "Vzz_axis": "along c", "isotope": "87Rb", "quadrupole_coupling_size_MHz": 28.3, "highest_NQR_line_MHz": 14.1}, "Te": {"Vzz_1e21_V_per_m2": -3.65, "asymmetry": 0.0}, "F1": {"Vzz_1e21_V_per_m2": 13.9, "asymmetry": 0.13}, "F2": {"Vzz_1e21_V_per_m2": 14.0, "asymmetry": 0.36}}}, "ground_state": {"method": "r²SCAN", "program": "dft", "energy_above_hull_meV_per_atom": 45, "magnetic_order": "antiferromagnetic"}, "notes_on_the_results": {"notes": ["The remaining notes are on the crystal's structure and ground state.", "In r²SCAN, a gap as narrow as this crystal's is often half the real one, or less.", "By the formula's charges, its Te has a partly filled s shell, so in the real crystal those ions may split into two valences, and have no moments. In our tests the lowest forms of BaBiO₃, SrBiO₃ and BiO₂ had two Bi sites and no moments."]}, "run_times": {"this_property": ["r²SCAN single point with electric field gradients (24 atoms, 216 k-points, spin-polarised): 41 s on 16 vCPUs (Intel Xeon)."]}}